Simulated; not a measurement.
{"title": "an adsorbed WOF₃ taking F from the terrace, and leaving as WOF₄, on W(110) with 4 F on the cell's terrace", "sort": "a metal adatom's uptake of a ligand, and its desorption", "process": "chemical etching, by neutral molecules or atoms in a vacuum, with no ions, light or solvent", "equation": "*WOF₃ + *F → WOF₄(g)", "notation": "A star marks an atom or group that is bound to the metal, and (g) one molecule in the gas. The adatom is written with every ligand that touches it, whether or not that also touches the terrace.", "surface": "W(110), with one W adatom as *WOF₃, and 4 further F on the terrace in each cell (3.5 per nm²). A learned potential relaxed 240 arrangements, and DFT 3 of the lowest that have just those ligands on the adatom, a further F near it and a whole terrace. The lowest that kept those ligands and the terrace in DFT began the search for paths. But the energies count from a form that r²SCAN+rVV10 puts about 0.14 eV lower. It came from a later check, which compared the minima that DFT had already met with any new ones that a learned potential proposed and DFT relaxed, with the further F at any distance. Another may be lower still.", "series": [{"series": "A metal's adatom takes a ligand from the terrace and desorbs (the element that it takes: F; the atoms of that element that it already has: 3; its other ligands, which are O atoms: 1; the atoms of that element on the cell's terrace: 4)", "what_changes": "the metal and its face", "here": "W on W(110)"}, {"series": "A metal's adatom takes a ligand from the terrace and desorbs (the metal and its face: W on W(110); the atoms of that element that it already has: 3; its other ligands, which are O atoms: 1; the atoms of that element on the cell's terrace: 4)", "what_changes": "the element that it takes", "here": "F"}, {"series": "A metal's adatom takes a ligand from the terrace and desorbs (the metal and its face: W on W(110); the element that it takes: F; its other ligands, which are O atoms: 1; the atoms of that element on the cell's terrace: 4)", "what_changes": "the atoms of that element that it already has", "here": 3}, {"series": "A metal's adatom takes a ligand from the terrace and desorbs (the metal and its face: W on W(110); the element that it takes: F; the atoms of that element that it already has: 3; the atoms of that element on the cell's terrace: 4)", "what_changes": "its other ligands, which are O atoms", "here": 1}, {"series": "A metal's adatom takes a ligand from the terrace and desorbs (the metal and its face: W on W(110); the element that it takes: F; the atoms of that element that it already has: 3; its other ligands, which are O atoms: 1)", "what_changes": "the atoms of that element on the cell's terrace", "here": 4}], "method": {"slab": "The slab was cut from the bulk crystal, with 4 atomic layers. The lowest 2 are held at the bulk's places. For this record DFT relaxed all but the 32 held atoms of the slab's 73 (W₆₅OF₇), in a periodic cell of 10.95 by 10.95 Å at 109° (1.13 nm²) that is 22.5 Å high.", "dft": "Plane-wave PAW DFT, with a cutoff of 570 eV (around which the plane waves fade out), a 3×3 mesh of k-points centred on Γ, Gaussian smearing of 0.2 eV and a dipole correction. Each gas is one molecule in a box, at the same cutoff. Structures were converged on r²SCAN+rVV10's own forces, to 0.03 eV/Å unless a doubt says otherwise, by our optimiser, in which a learned potential only chooses the next point. Each energy is then a single point with a search for lower electronic states, magnetic ones included. The values in rev-vdW-DF2 and RPBE are such single points on r²SCAN+rVV10's structures, and not those methods' own minima or saddles. RPBE has no dispersion term, so can put a state that dispersion binds, as it does a large adsorbed molecule, far too high.", "search": "Paths were searched with the potential PET-MAD (PET-MAD-S 1.6, learned from r²SCAN without spin), with D3(BJ) added. From 2 choices of reacting atoms it relaxed 380 poses with the bonds half made, tried to climb from 25 of them to saddles, and drove the bonds from 40 other starts, and found 36 paths, repeats included. The choices were of these sorts: with F pulled along the terrace; with F pulled off the terrace. 3 of the lowest paths were then tried in DFT. The record gives the lowest, preferring those without side reactions. Each saddle has a negative curvature in DFT, and was followed down on both sides. A lower path, or another reaction altogether, may exist. Beside those counts, a second search from 45 new starts, with another learned potential, offered DFT one further path. A further search with the first potential set a terrace's F down all around the group, and pulled it in from 8 places where it came to rest. That gave no path, or none that looked clearly better, for DFT to follow. The path leaves out a move of over 1 Å on the terrace. So a learned potential tried 262 hops, turns and uptakes, in search of a whole route, with any minima that the terrace's symmetry or an exchange of like atoms relates taken as one. That gave none that DFT confirmed.", "zero_point_terms": "They are harmonic, from the vibrations of 9 atoms at and around the reacting bonds, with all the others held.", "warnings": "The optimiser's points go through the program's interface for dynamics, which can warn of a trajectory's energy whenever the search jumps to an unrelated structure. A real change of electronic state at a given structure shows against its single point, and is then listed as a doubt."}, "known_errors": ["This sort of step hasn't been checked against measurements. In a related check of 14 measured bonds of H, O, Cl and I atoms to metals, r²SCAN+rVV10 overbound by a mean 12% (28% in the four with a halogen), where RPBE erred by 5%.", "In 25 such steps whose site and path were searched again, from other seeds and harder, the barrier moved by a mean 0.09 eV (16%). It fell by 0.1 to 0.2 eV in four, and rose by 0.1 to 0.5 eV in six. ", "Energies are electronic ones, extrapolated to no smearing, with no zero-point, thermal or entropy terms and no spin–orbit coupling. They hold for this slab and coverage, and the slab's size wasn't varied for this case.", "The adatom stands for one that a step edge, an ion or earlier etching has supplied, and the cost of making it isn't included. Real metals often etch through a thicker reacted layer, or as dimers and trimers, which weren't calculated."], "doubts": ["Some of these results are doubtful; see the notes after them."], "reacting_bonds": {"mechanism_searched": "The adatom binds one more F, which may also stay bound to the terrace. The path ends at the adsorbed WOF₄, if that has a minimum, and the desorption is then given only as an energy.", "bonds_to_form": ["W65–F70"], "bonds_free_to_break_or_stay": ["W54–F70", "W53–F70"]}, "outcome": "Two saddles were found on the path. The step's largest rise is from the surface before the step to the products apart. The barrier counts from before a move of 3.0 Å to the path's start, whose own saddle wasn't located. At the path's end the new ligand is on 1 terrace atom.", "values": [{"quantity": "barrier", "definition": "The energy of saddle 2 less that of the surface before the step. It's the path's largest rise from a minimum to a later saddle. The path itself starts 0.45 eV above the latter, and no barrier between those two was calculated.", "eV": {"r²SCAN+rVV10": 1.1, "rev-vdW-DF2": 1.03, "RPBE": 1.08}, "agreement": "The slab's 2 methods with dispersion span 0.07 eV, or 6% of r²SCAN+rVV10's value.", "zero_point_term_to_add_eV": {"r²SCAN+rVV10": -0.01}}, {"quantity": "reverse barrier", "definition": "The energy of saddle 2 less that of the path's end. It's the largest such rise on the way back from the path's end, from a minimum that has the new bond, and before any clearly lower one that lacks it.", "eV": {"r²SCAN+rVV10": 0.23, "rev-vdW-DF2": 0.24, "RPBE": 0.29}, "agreement": "The slab's 2 methods with dispersion span 0.01 eV, or 4% of r²SCAN+rVV10's value.", "zero_point_term_to_add_eV": {"r²SCAN+rVV10": -0.01}}, {"quantity": "largest rise", "definition": "Each method's own largest rise from one state to a later one, between the reactants and the products, among the states that it calculated. In r²SCAN+rVV10 it's from the surface before the step to the products apart.", "eV": {"r²SCAN+rVV10": 4.41, "rev-vdW-DF2": 3.78, "RPBE": 2.3}, "agreement": "The slab's 2 methods with dispersion span 0.63 eV, or 14% of r²SCAN+rVV10's value.", "zero_point_term_to_add_eV": {"r²SCAN+rVV10": 0.0}}, {"quantity": "reaction energy", "definition": "The energy of the products apart less that of the surface before the step. It's negative where the step releases energy. The surface after is the lowest of 3 relaxed forms.", "eV": {"r²SCAN+rVV10": 4.41, "rev-vdW-DF2": 3.78, "RPBE": 2.3}, "agreement": "The slab's 2 methods with dispersion agree on the sign, and span 0.63 eV, or 14% of r²SCAN+rVV10's value. RPBE, without dispersion, has the same sign as r²SCAN+rVV10.", "zero_point_term_to_add_eV": {"r²SCAN+rVV10": 0.0}}, {"quantity": "reaction energy before anything leaves", "definition": "The energy of the path's end less that of the surface before the step. The path's end may not be the adsorbed product's lowest form.", "eV": {"r²SCAN+rVV10": 0.87, "rev-vdW-DF2": 0.79, "RPBE": 0.79}, "agreement": "The slab's 2 methods with dispersion agree on the sign, and span 0.08 eV, or 9% of r²SCAN+rVV10's value. RPBE, without dispersion, has the same sign as r²SCAN+rVV10.", "zero_point_term_to_add_eV": {"r²SCAN+rVV10": 0.0}}, {"quantity": "desorption energy of what leaves", "definition": "The energy of the products apart less that of the path's end. It includes the surface's relaxation afterwards, and no barrier to it was searched for. The path's end may not be the adsorbed product's lowest form.", "eV": {"r²SCAN+rVV10": 3.54, "rev-vdW-DF2": 2.99, "RPBE": 1.51}, "agreement": "The slab's 2 methods with dispersion agree on the sign, and span 0.55 eV, or 16% of r²SCAN+rVV10's value. RPBE, without dispersion, has the same sign as r²SCAN+rVV10.", "zero_point_term_to_add_eV": {"r²SCAN+rVV10": 0.0}}], "rate_constants": {"about": "log₁₀ of rates in s⁻¹ over one saddle at one site, by harmonic transition-state theory. Each takes its method's energies, and r²SCAN+rVV10's quantum vibrations of the atoms that the zero-point terms cover, with those under 50 cm⁻¹ raised to that. The spread is that of the methods with dispersion. It isn't the whole error, since tunnelling, other paths, anharmonic motion and the other atoms' entropy are left out. None is given where a barrier is too low for the theory, or from a molecule that the method binds by under 3kT. They haven't been checked against measurements, and aren't rates of growth or etching.", "tables": [{"of": "From the surface before the step over saddle 2. The products lie above this saddle, so the whole step can be far slower.", "rates": [{"celsius": 25, "log10_per_second": {"r²SCAN+rVV10": -6.4, "rev-vdW-DF2": -5.0, "RPBE": -6.0}, "spread_in_decades": 1.4}, {"celsius": 250, "log10_per_second": {"r²SCAN+rVV10": 1.6, "rev-vdW-DF2": 2.4, "RPBE": 1.8}, "spread_in_decades": 0.8}, {"celsius": 600, "log10_per_second": {"r²SCAN+rVV10": 5.9, "rev-vdW-DF2": 6.3, "RPBE": 6.0}, "spread_in_decades": 0.4}]}, {"of": "Backwards from the path's end over saddle 2.", "rates": [{"celsius": 25, "log10_per_second": {"r²SCAN+rVV10": 8.4, "rev-vdW-DF2": 8.3, "RPBE": 7.4}, "spread_in_decades": 0.1}, {"celsius": 250, "log10_per_second": {"r²SCAN+rVV10": 10.1, "rev-vdW-DF2": 10.0, "RPBE": 9.5}, "spread_in_decades": 0.1}, {"celsius": 600, "log10_per_second": {"r²SCAN+rVV10": 11.0, "rev-vdW-DF2": 11.0, "RPBE": 10.6}, "spread_in_decades": 0.0}]}]}, "notes": ["In the surface after the step the other adsorbed F atoms are in the lowest arrangement that was relaxed for this record, so the energies to the gas include their rearranging.", "A separate search found no form of the adsorbed product that lies more than 0.05 eV below the path's end in r²SCAN+rVV10."], "states": {"about": "All of these are r²SCAN+rVV10's, unless a key names another method. An atom's number is its place in the cell, and a bonded neighbour is any atom within about 1.3 times the sum of the covalent radii, which at a saddle can be a mere contact. Energies count from the surface before the step, with any arriving gas far away. An imaginary wavenumber is from DFT's curvature along a direction that the optimiser's model gave, so its size is a lower limit. Where a molecule has no bound empty level, its LUMO is a state of its box. A d band's centre is taken from 10 eV below the Fermi level to 5 eV above. The dipole is the whole cell's, and is positive where its positive end is on top.", "in_order": [{"state": "the surface before the step", "is": "a minimum", "energy_eV": 0.0, "lengths_Å": {"W65–F70": 4.04, "W54–F70": 2.07, "W53–F70": 2.15}, "bonded_neighbours_Å": {"W53": "F73 2.11, F70 2.15, F72 2.47, 10 W at 2.67 to 3.31", "W54": "F70 2.07, 10 W at 2.64 to 3.29", "W65": "O66 1.85, F68 1.86, F69 2.00, F67 2.01, W61 2.56, W50 2.83, W49 3.03, W62 3.07", "F70": "W54 2.07, W53 2.15"}, "bader_charges_e": {"W53": 0.6, "W54": 0.3, "W65": 1.83, "F70": -0.7}, "work_function_eV": 5.35, "d_band_centres_from_the_fermi_level_eV": {"W53": -0.41, "W54": -0.34, "W65": -0.66}, "dipole_e_Å": -0.17}, {"state": "the path's start", "is": "a minimum", "energy_eV": 0.45, "lengths_Å": {"W65–F70": 4.08, "W54–F70": 2.12, "W53–F70": 4.33}, "other_bonds_since_the_reactants": "W49–O66, W55–F70, W55–F73, W59–F72, W60–F73, W61–F68 and W63–F72 formed, and W49–F67, W50–O66, W53–F72, W53–F73, W56–F71 and W57–F72 parted"}, {"state": "saddle 1", "is": "a saddle", "energy_eV": 0.54, "lengths_Å": {"W65–F70": 3.88, "W54–F70": 2.09, "W53–F70": 4.28}, "angles_deg": {"W54–F70–W65": 82, "W53–F70–W65": 76}, "imaginary_wavenumber_per_cm": 59, "bonded_neighbours_Å": {"W53": "10 W at 2.67 to 3.16", "W54": "F70 2.09, 10 W at 2.67 to 3.20", "W65": "O66 1.84, F67 1.85, F68 2.02, F69 2.06, W50 2.52, W49 2.92, W61 2.95, W62 3.05", "F70": "W54 2.09, W55 2.17"}, "bader_charges_e": {"W53": 0.01, "W54": 0.29, "W65": 1.8, "F70": -0.71}, "work_function_eV": 5.21, "dipole_e_Å": -0.08, "other_bonds_since_the_reactants": "W49–O66, W55–F70, W59–F72, W60–F73, W61–F68 and W63–F72 formed, and W49–F67, W50–O66, W53–F72, W53–F73, W56–F71 and W57–F72 parted"}, {"state": "intermediate 1", "is": "a minimum", "energy_eV": 0.29, "lengths_Å": {"W65–F70": 3.85, "W54–F70": 2.1, "W53–F70": 4.33}, "bonded_neighbours_Å": {"W53": "10 W at 2.64 to 3.21", "W54": "F70 2.10, 10 W at 2.68 to 3.30", "W65": "O66 1.84, F67 1.85, F68 2.03, F69 2.05, W50 2.53, W49 2.92, W61 2.94, W62 3.08", "F70": "W54 2.10, W55 2.13"}, "bader_charges_e": {"W53": -0.01, "W54": 0.26, "W65": 1.79, "F70": -0.7}, "work_function_eV": 5.24, "dipole_e_Å": -0.1, "other_bonds_since_the_reactants": "W49–O66, W55–F70, W57–F73, W59–F72, W60–F73 and W61–F68 formed, and W49–F67, W50–O66, W51–F71, W53–F72, W53–F73 and W57–F72 parted"}, {"state": "saddle 2", "is": "a saddle", "energy_eV": 1.1, "lengths_Å": {"W65–F70": 2.12, "W54–F70": 2.7, "W53–F70": 4.32}, "angles_deg": {"W54–F70–W65": 123, "W53–F70–W65": 97}, "imaginary_wavenumber_per_cm": 75, "bonded_neighbours_Å": {"W53": "10 W at 2.64 to 3.16", "W54": "10 W at 2.66 to 3.20", "W65": "O66 1.84, F67 1.88, F68 2.01, F70 2.12, F69 2.18, W50 2.56, W61 2.85, W49 2.93, W62 2.99", "F70": "W65 2.12, W50 2.17"}, "bader_charges_e": {"W53": 0.03, "W54": 0.03, "W65": 2.03, "F70": -0.72}, "work_function_eV": 5.43, "dipole_e_Å": -0.21, "other_bonds_since_the_reactants": "W49–O66, W50–F70, W57–F73, W59–F72, W60–F73, W61–F68 and W63–F72 formed, and W49–F67, W50–O66, W53–F72, W53–F73 and W57–F72 parted"}, {"state": "the path's end", "is": "a minimum", "energy_eV": 0.87, "lengths_Å": {"W65–F70": 1.99, "W54–F70": 3.48, "W53–F70": 5.06}, "bonded_neighbours_Å": {"W53": "10 W at 2.65 to 3.15", "W54": "10 W at 2.65 to 3.20", "W65": "O66 1.83, F67 1.90, F70 1.99, F68 1.99, F69 2.15, W50 2.69, W61 2.69, W49 2.86, W62 2.99", "F70": "W65 1.99, W50 2.20"}, "bader_charges_e": {"W53": 0.01, "W54": -0.03, "W65": 2.18, "F70": -0.69}, "work_function_eV": 5.75, "dipole_e_Å": -0.42, "other_bonds_since_the_reactants": "W49–O66, W50–F70, W57–F73, W59–F72, W60–F73, W61–F68 and W63–F72 formed, and W49–F67, W50–O66, W53–F72, W53–F73 and W57–F72 parted"}, {"state": "the surface after the step", "is": "a minimum", "bonded_neighbours_Å": {"W53": "10 W at 2.67 to 3.14", "W54": "10 W at 2.64 to 3.17"}, "bader_charges_e": {"W53": 0.0, "W54": -0.05}, "work_function_eV": 4.91, "dipole_e_Å": 0.11}, {"state": "the leaving gas", "is": "a molecule of WOF₄", "lengths_Å": {"W65–F70": 1.85}, "bonded_neighbours_Å": {"W65": "O66 1.68, F70 1.85, F69 1.85, F67 1.85, F68 1.85", "F70": "W65 1.85"}, "bader_charges_e": {"W65": 3.23, "F70": -0.61}, "homo_lumo_gap_eV": {"r²SCAN+rVV10": 5.48}}]}, "structures": {"about": "Positions in Å of the reacting groups and the atoms that hold them, with the vacuum along +z. The minima and saddles are r²SCAN+rVV10's. The slab is periodic in its plane, so two bonded atoms may be printed a cell apart.", "the path's start": "W49 3.70 5.14 12.89; W50 2.73 7.69 12.55; W53 6.39 5.19 12.63; W54 5.50 7.73 12.66; W55 4.54 10.24 12.78; W61 0.85 5.07 12.67; W62 0.06 7.72 12.77; W65 2.11 6.68 14.78; O66 3.42 5.38 14.85; F67 2.80 8.01 15.87; F68 0.84 5.12 14.76; F69 0.25 7.56 14.93; F70 5.41 9.05 14.33", "saddle 1": "W49 3.70 5.16 12.91; W50 2.71 7.71 12.54; W53 6.37 5.20 12.62; W54 5.50 7.72 12.65; W55 4.58 10.23 12.68; W61 0.85 5.10 12.67; W62 0.05 7.74 12.76; W65 2.10 6.73 14.78; O66 3.40 5.42 14.86; F67 2.79 8.07 15.85; F68 0.83 5.16 14.76; F69 0.24 7.59 14.93; F70 5.24 8.96 14.31", "saddle 2": "W49 3.63 5.14 12.85; W50 2.75 7.82 12.65; W53 6.32 5.17 12.62; W54 5.49 7.73 12.63; W55 4.64 10.30 12.57; W61 0.85 5.10 12.69; W62 0.08 7.68 12.77; W65 2.02 6.63 14.79; O66 3.34 5.35 14.79; F67 1.95 7.61 16.40; F68 0.77 5.06 14.84; F69 0.03 7.52 14.82; F70 3.67 7.95 14.61", "the path's end": "W49 3.63 5.18 12.87; W50 2.78 7.83 12.67; W53 6.33 5.18 12.62; W54 5.50 7.76 12.60; W55 4.65 10.28 12.61; W61 0.85 5.09 12.67; W62 0.09 7.68 12.75; W65 1.89 6.41 14.77; O66 3.38 5.35 14.84; F67 1.65 6.58 16.65; F68 0.59 4.91 14.84; F69 0.13 7.65 14.82; F70 2.87 8.14 14.84"}, "notes_on_the_results": {"doubts": ["The path's start lies 0.45 eV above the surface before the step. No path up to it was converged, so a higher saddle may lie there."]}, "run_times": ["search for an adatom's site with the learned potential PET-MAD and D3(BJ), 2 runs (73 atoms): 684 to 1,140 s each on 16 vCPUs (AMD EPYC).", "r²SCAN+rVV10 relaxation, with the learned potential PET-MAD choosing the steps, 13 runs (67 to 73 atoms): 137 to 1,901 s each on 16 vCPUs (AMD EPYC, AMD EPYC 9755, Intel Xeon, Intel Xeon 6975P-C).", "r²SCAN+rVV10 single point, with a search for lower electronic states, 17 runs (67 to 73 atoms): 460 to 1,517 s each on 16 vCPUs (AMD EPYC, AMD EPYC 9755, Intel Xeon).", "r²SCAN+rVV10 relaxations of a molecule in the DFT code, from several shapes and spins (6 atoms): 138 s on 8 vCPUs (AMD EPYC).", "starts for a second search with the learned potential PET-MAD and D3(BJ), 2 runs (73 atoms): 200 to 261 s each on 8 vCPUs (AMD EPYC).", "searches for saddles and their ends with a learned potential, and not DFT, 7 runs (73 atoms): 32 to 236 s each on one shared H100.", "single points on a second search's paths with the learned potential PET-MAD and D3(BJ), 2 runs (73 atoms): 53 to 59 s each on 4 vCPUs (Intel Xeon).", "search for the step's paths with the learned potential PET-MAD and D3(BJ), 2 runs (73 atoms): 1,211 to 2,092 s each on 16 vCPUs (AMD EPYC).", "r²SCAN+rVV10 search for saddles and their ends in the DFT code, with the learned potential PET-MAD choosing the steps (73 atoms): 10,190 s on 16 vCPUs (AMD EPYC).", "relaxations with the learned potential PET-MAD and D3(BJ) (67 atoms): 308 s on 8 vCPUs (AMD EPYC).", "r²SCAN+rVV10 relaxation of a molecule in the DFT code, with the learned potential PET-MAD choosing the steps, 2 runs (6 atoms): 26 to 38 s each on 8 vCPUs (AMD EPYC, Intel Xeon).", "r²SCAN+rVV10 single point of a molecule in the DFT code, with a search for lower electronic states, 2 runs (6 atoms): 53 to 73 s each on 8 vCPUs (AMD EPYC, Intel Xeon).", "rev-vdW-DF2 single point of a molecule in the DFT code, with a search for lower electronic states (6 atoms): 27 s on 8 vCPUs (Intel Xeon).", "RPBE single point of a molecule in the DFT code, with a search for lower electronic states (6 atoms): 16 s on 8 vCPUs (Intel Xeon).", "rev-vdW-DF2 single point, with a search for lower electronic states, 3 runs (73 atoms): 269 to 623 s each on 16 vCPUs (AMD EPYC, AMD EPYC 9755).", "RPBE single point, with a search for lower electronic states, 3 runs (73 atoms): 413 to 622 s each on 16 vCPUs (AMD EPYC, AMD EPYC 9755).", "rev-vdW-DF2 single points on 4 structures in the DFT code, with a search for lower electronic states (73 atoms): 1,693 s on 16 vCPUs (Intel Xeon).", "RPBE single points on 4 structures in the DFT code, with a search for lower electronic states (73 atoms): 2,135 s on 16 vCPUs (Intel Xeon).", "r²SCAN+rVV10 force constants by finite differences in the DFT code, 6 runs (67 to 73 atoms): 866 to 4,948 s each on 16 vCPUs (AMD EPYC, AMD EPYC 9755, Intel Xeon).", "r²SCAN+rVV10 force constants by finite differences in the DFT code (6 atoms): 188 s on 8 vCPUs (Intel Xeon).", "search for paths from an adatom's other sides with the learned potential PET-MAD and D3(BJ) (73 atoms): 1,718 s on 16 vCPUs (AMD EPYC).", "relaxations with a learned potential, and not DFT (73 atoms): 1 s on one shared H100.", "r²SCAN+rVV10 rough relaxation of a proposed saddle across its mode in the DFT code, with the learned potential PET-MAD choosing the steps, 5 runs (73 atoms): 203 to 503 s each on 16 vCPUs (AMD EPYC 9755).", "r²SCAN+rVV10 rough relaxation of a proposed minimum in the DFT code, with the learned potential PET-MAD choosing the steps, 4 runs (73 atoms): 255 to 469 s each on 16 vCPUs (AMD EPYC 9755, Intel Xeon 6975P-C)."]}